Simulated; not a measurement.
{"formula": "CsF", "space_group": "Fm-3m", "property": "relaxed structure and ground state", "method": {"name": "AM05", "program": "VASP 6.6.1", "in_general": "The crystal is relaxed with density functional theory in VASP, a plane-wave PAW code, using AM05, a GGA functional, with spin. DFT starts from a learned potential's guess (PET-MAD or PET-OMat) where that lies near the starting structure, and from the starting structure too where the guess goes far. A few collinear magnetic orders are tried wherever a moment survives, and the relaxation keeps the starting symmetry unless such an order lowers it. All this is at 0 K, for perfectly ordered crystals, without zero-point energy, spin–orbit coupling, a Hubbard U or long-range dispersion forces. VASP gives the energies, forces and stresses, and our own optimiser moves the atoms and the cell, with the stress corrected for the finite cutoff."}, "values": {"volume_Å3_per_atom": 27.71, "density_g_per_cm3": 4.55, "band_gap_eV": 5.45, "least_direct_gap_eV": 5.78, "magnetic_order": "none"}, "structure": {"cell": {"a": 6.052}, "sites": [["Cs", "4a", 0, 0, 0], ["F", "4b", 0.5, 0.5, 0.5]], "relaxed_in": "AM05", "starting_structure": "a measured one from the Crystallography Open Database", "before_relaxation": {"space_group": "Fm-3m", "cell": {"a": 6.008}, "sites": [["Cs", "4a", 0, 0, 0], ["F", "4b", 0.5, 0.5, 0.5]]}}, "measured": ["Measured at an unlisted temperature: a = 6.008 Å (Wyckoff, Crystal Structures, volume 1, 1963; COD 9008621). The relaxed volume is 2.2% larger."], "notes_on_the_results": {"notes": ["Relaxed CsF: space group Fm-3m, 2 atoms in the primitive cell, 27.71 Å³ per atom, 4.55 g/cm³", "Neighbours: Cs has 6 F at 3.03 Å [CsF₆ octahedron]. F has 6 Cs at 3.03 Å.", "Elemental F couldn't be calculated in AM05, so there is no formation energy.", "Magnetism: no moments survive from a start with parallel spins.", "Band gap (AM05): 5.45 eV, indirect, from X to Γ. The least direct gap is 5.78 eV, at Γ."]}, "run_times": {"this_calculation": ["VASP, AM05 single point, 2 runs (2 atoms): 14 s (5×5×5 k-mesh, spin-polarised, light settings) and 18 s (7×7×7 k-mesh) on 16 vCPUs (AMD EPYC).", "The learned potential PET-OMat, finite-difference Hessian to precondition DFT's relaxation (2 atoms): 9 s on 4 vCPUs (AMD EPYC).", "VASP, AM05 relaxation (2 atoms, 5×5×5 k-mesh, 2 steps): 19 s on 16 vCPUs (AMD EPYC).", "VASP, AM05 single point with band energies (2 atoms, 6×6×6 k-mesh, bands at 52 k-points): 36 s on 16 vCPUs (AMD EPYC).", "Together these used 24 vCPU-minutes."]}}